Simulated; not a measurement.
{"formula": "Ni2ZrIn", "space_group": "Fm-3m", "property": "plasma frequency and Fermi velocity", "method": {"name": "r²SCAN", "program": "The DFT code and BoltzTraP2 26.3.1", "known_error": "In our tests on 28 metals, its plasma frequencies missed the measured ones by 13% in the median and were mostly too high, most of all in the magnets Fe and FeSn, at 1.7 and 2.6 times the measured."}, "notes": ["BoltzTraP2 interpolated the bands from 120 irreducible k-points. The sums over the Fermi surface are at 300 K, without spin–orbit coupling. The plasma frequency is Drude's, unscreened. All electrons are taken to have one mean free path λ, which isn't calculated. Correlations that make electrons heavier are left out."], "structure": {"cell": {"a": 6.269}, "sites": [["Ni", "8c", 0.25, 0.25, 0.25], ["Zr", "4a", 0, 0, 0], ["In", "4b", 0.5, 0.5, 0.5]], "relaxed_in": "r²SCAN", "starting_structure": "a calculated one from the Materials Project"}, "values": {"plasma_frequency_eV": 4.24, "rms_fermi_velocity_1e5_m_per_s": 3.64, "resistivity_times_mean_free_path_1e-16_ohm_m2": 10.5}, "ground_state": {"method": "r²SCAN", "program": "dft", "energy_above_hull_meV_per_atom": 1, "magnetic_order": "none"}, "run_times": {"this_property": ["r²SCAN single point with band energies, 3 runs (4 atoms, 9×9×9 k-mesh): from 2 s (bands at 56 k-points) to 6 s (bands at 320 k-points) on 4 vCPUs (AMD EPYC), summing to 11 s.", "BoltzTraP2, band interpolation and Boltzmann transport, 2 runs (4 atoms, 4 bands): 3 s (56 irreducible k-points) and 3 s (120 irreducible k-points) on 4 vCPUs (AMD EPYC).", "Together these used 68 vCPU-seconds."]}}